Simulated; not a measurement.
{"formula": "Mg5PtZn4", "space_group": "P4/mmm", "property": "relaxed structure and formation energy", "method": {"name": "r²SCAN", "program": "dft", "known_error": "On alloys and other crystals with few anions or none in our tests, it missed measured formation enthalpies by 0.05 eV per atom and volumes by 1.5% on average. Its competing phases and elements may have used any of our builds. Put on one zero, their energies agreed within 0.13 meV per atom in nine of ten, but about one magnetic run in fifty ended in another state."}, "notes": ["The values with spin–orbit coupling rest on a further run, with no atom moved. All the others leave it out.", "The hull is built from a list of measured and predicted phases of these elements, in the same method. Most of those were relaxed by a learned potential and then loosely by DFT, which in a few left the potential's cell as it was.", "In our tests the cohesive energies of 22 transition metals missed by 0.4 eV per atom on average, and a compound carries its elements' errors in proportion.", "The states at the Fermi level are averaged over about 0.1 eV.", "A label such as Mg1 counts that element's sites, in the structure's order.", "The formation energy is relative to hcp Mg, fcc Pt and hcp Zn.", "Our list of phases has no other structure of this formula, so none was compared."], "structure": {"cell": {"a": 3.279, "c": 15.757}, "sites": [["Mg", "1a", 0, 0, 0], ["Mg", "2g", 0, 0, 0.204], ["Mg", "2g", 0, 0, 0.4087], ["Pt", "1d", 0.5, 0.5, 0.5], ["Zn", "2h", 0.5, 0.5, 0.1005], ["Zn", "2h", 0.5, 0.5, 0.3094]], "relaxed_in": "r²SCAN", "before_relaxation": {"source": "a guess, made by putting other elements into a known structure and scaling its cell", "space_group": "P4/mmm", "cell": {"a": 3.21, "c": 17.383}, "sites": [["Mg", "1a", 0, 0, 0], ["Mg", "2g", 0, 0, 0.2116], ["Mg", "2g", 0, 0, 0.4196], ["Pt", "1d", 0.5, 0.5, 0.5], ["Zn", "2h", 0.5, 0.5, 0.1057], ["Zn", "2h", 0.5, 0.5, 0.3157]]}}, "values": {"formation_energy_eV_per_atom": -0.249, "energy_above_hull_meV_per_atom": 97, "cohesive_energy_eV_per_atom": 2.26, "band_gap_eV": 0.0, "states_at_fermi_level_per_eV_per_atom": 0.27, "unenhanced_sommerfeld_coefficient_mJ_per_K2_per_mol_of_atoms": 0.65, "density_g_per_cm3": 5.67, "volume_Å3_per_atom": 16.94, "magnetic_order": "none", "formation_energy_with_spin_orbit_eV_per_atom": -0.241, "band_gap_with_spin_orbit_eV": 0.0, "states_at_fermi_level_with_spin_orbit_per_eV_per_atom": 0.28, "dimensions_of_bonding": 3, "is_polar": false, "nearest_neighbours_Å": {"Mg–Pt": 2.73, "Mg–Zn": 2.8}, "neighbours": {"Mg1": "8 Zn at 2.81 Å and 6 Mg (2 at 3.22 and 4 at 3.28 Å)", "Mg2": "8 Zn (4 at 2.83 and 4 at 2.85 Å) and 6 Mg (2 at 3.22 and 4 at 3.28 Å)", "Mg3": "4 Pt at 2.73 Å, 4 Zn at 2.80 Å and 6 Mg (1 at 2.88, 1 at 3.22 and 4 at 3.28 Å)", "Pt": "8 Mg at 2.73 Å and 2 Zn at 3.00 Å", "Zn1": "8 Mg (4 at 2.81 and 4 at 2.83 Å) and 6 Zn (1 at 3.17, 4 at 3.28 and 1 at 3.29 Å)", "Zn2": "8 Mg (4 at 2.80 and 4 at 2.85 Å), 1 Pt at 3.00 Å and 5 Zn (4 at 3.28 and 1 at 3.29 Å)"}, "shortest_distances_of_other_pairs_Å": {"Pt–Pt": 3.28}, "lowest_mixture_of_other_formulas": [{"formula": "MgZn2", "space_group": "P6_3/mmc", "share_of_atoms": 0.6, "formation_energy_eV_per_atom": -0.165, "structure_is_from": "the Materials Project"}, {"formula": "Mg3Pt", "space_group": "P6_3cm", "share_of_atoms": 0.4, "formation_energy_eV_per_atom": -0.62, "structure_is_from": "the Materials Project"}], "energy_above_that_mixture_meV_per_atom": 97}, "notes_on_the_results": {"notes": ["DFT reaches this structure both by itself and after a learned potential has taken the relaxation's first steps. No distortion of lower symmetry was looked for, except any that an order of spins or orbitals brings, so the crystal may be unstable against one.", "No lower state came from starting with parallel spins."]}, "run_times": {"relaxation_and_ground_state": ["The learned potential PET-MAD, first guess at the structure, which DFT may not use (10 atoms): 9 s on 4 vCPUs (Intel Xeon).", "r²SCAN single point, 6 runs (10 atoms): from 8 s (50 k-points, spin-polarised) to 15 s (256 k-points, spin-polarised, light settings) on 4 vCPUs (AMD EPYC), summing to 70 s.", "r²SCAN relaxation, 3 runs (10 atoms): from 13 s (256 k-points, 8 steps) to 19 s (512 k-points, 6 steps) on 16 vCPUs, summing to 46 s.", "r²SCAN relaxation (10 atoms, 98 k-points, 6 steps): 14 s on 4 vCPUs (AMD EPYC).", "r²SCAN single point with band energies (10 atoms, 288 k-points, bands at 141 k-points): 9 s on 16 vCPUs (AMD EPYC).", "r²SCAN single point with density of states (10 atoms, 100 k-points, 800-point k-mesh for the density of states): 15 s on 4 vCPUs (AMD EPYC).", "r²SCAN+SOC single point with density of states (10 atoms, 100 k-points, 800-point k-mesh for the density of states): 21 s on 16 vCPUs (AMD EPYC).", "Together these used 27 vCPU-minutes."]}}